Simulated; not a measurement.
{"formula": "InGeO3", "space_group": "P-31m", "property": "lattice thermal conductivity", "of": {"temperature_K": 300}, "method": {"name": "the phonons' Boltzmann equation with three-phonon, four-phonon and isotope scattering, and wave-like tunnelling between branches, on forces from r²SCAN", "program": "The DFT code, phono3py 4.13 and FourPhonon 1.3, with our own scripts for the force constants", "known_error": "In our test of r²SCAN near 300 K on 44 crystals that are bonded in three dimensions, it lay typically 13% above single crystals' measured values and 50% above polycrystals', and one in ten was off by a factor of 2."}, "notes": ["The crystal is taken as perfectly ordered, and any mixing of its elements on one kind of site, as in a solid solution, would usually lower the conductivity, and greatly if their masses differ widely.", "The conductivity is a mean over directions, for the perfect lattice as it is at 0 K, whether or not that survives to this temperature.", "The force constants were fitted to the forces in 96 randomly displaced supercells, with Born charges found by perturbation theory with r²SCAN.", "The strongest bonds set the cubic forces' share, which says little of a loosely held atom.", "The carriers' medians are weighted by the heat that each mode carries, and that of the free path needn't be the product of the other two. These medians follow whichever modes still carry the heat, so more scattering can raise them.", "Branches are counted from the lowest at each wavevector.", "The phonons' mesh has 1,089 wavevectors, and a listed mode's share of the heat is that of all its equivalent wavevectors together. The modes nearest Γ also stand for the longer waves that the mesh misses, so their shares, and those of the lowest frequencies, depend on the mesh.", "Tunnelling between branches is in the conductivity, and is left out of the shares of the heat and of the medians.", "The grains' walls are taken to scatter every phonon. The values by axis within one grain have the bulk crystal's tunnelling.", "Wavevectors q are in the reciprocal axes of the conventional cell.", "The remaining notes are on the crystal's structure and ground state.", "The gap of an oxide of Zn, Cd, In or tetravalent Sn in r²SCAN is often half the real one."], "values": {"conductivity_W_per_m_K": 21, "conductivity_by_axis_W_per_m_K": {"a": 23, "b": 23, "c": 17}, "isotopically_pure_conductivity_W_per_m_K": 21, "conductivity_in_100_nm_grains_W_per_m_K": 7.9, "conductivity_by_axis_within_one_100_nm_grain_W_per_m_K": {"a": 9.3, "b": 9.3, "c": 4.9}, "frequency_below_which_heat_is_carried_in_100_nm_grains_cm-1": {"50%": 79, "90%": 193}, "percent_of_heat_by_the_lowest_three_branches_in_100_nm_grains": 62, "lattice_thermal_diffusivity_mm2_per_s": 9.5, "isochoric_heat_capacity_MJ_per_m3_K": 2.18, "heat_carriers": {"median_free_path_nm": 210, "median_speed_km_per_s": 3.1, "median_lifetime_ps": 64, "percent_of_heat_capacity_that_carries_half_the_heat": 0.57}, "frequency_below_which_heat_is_carried_cm-1": {"50%": 49, "90%": 132}, "percent_of_heat_by_frequency_cm-1": {"0 to 20": 9, "20 to 40": 27, "40 to 60": 27, "60 to 80": 13, "80 to 100": 7, "100 to 120": 6, "120 to 140": 3, "140 to 160": 3, "160 to 180": 1, "over 180": 5}, "percent_of_heat_by_branch": {"1": 30, "2": 29, "3": 23, "4": 9, "5": 2, "6": 2, "7 to 30": 5}, "modes_that_carry_the_most_heat": [{"branch": 2, "at": "q = (1/11, 0, 1/9)", "equivalent_wavevectors": 12, "frequency_cm-1": 28, "speed_km_per_s": 3.1, "lifetime_ps": 280, "percent_of_heat": 6.5}, {"branch": 3, "at": "q = (1/11, 0, 1/9)", "equivalent_wavevectors": 12, "frequency_cm-1": 50, "speed_km_per_s": 5.5, "lifetime_ps": 84, "percent_of_heat": 6.1}, {"branch": 3, "at": "q = (1/11, 0, 0)", "equivalent_wavevectors": 6, "frequency_cm-1": 42, "speed_km_per_s": 6.3, "lifetime_ps": 100, "percent_of_heat": 5.7}, {"branch": 1, "at": "q = (1/11, 0, 0)", "equivalent_wavevectors": 6, "frequency_cm-1": 16, "speed_km_per_s": 2.5, "lifetime_ps": 540, "percent_of_heat": 4.5}, {"branch": 1, "at": "q = (1/11, 0, 1/9)", "equivalent_wavevectors": 12, "frequency_cm-1": 27, "speed_km_per_s": 3.4, "lifetime_ps": 160, "percent_of_heat": 4.3}, {"branch": 2, "at": "q = (1/11, 0, 0)", "equivalent_wavevectors": 6, "frequency_cm-1": 24, "speed_km_per_s": 3.6, "lifetime_ps": 220, "percent_of_heat": 3.9}, {"branch": 3, "at": "q = (0, 0, 1/9)", "equivalent_wavevectors": 2, "frequency_cm-1": 33, "speed_km_per_s": 5.1, "lifetime_ps": 260, "percent_of_heat": 3.3}, {"branch": 1, "at": "q = (0, 0, 1/9)", "equivalent_wavevectors": 2, "frequency_cm-1": 15, "speed_km_per_s": 2.3, "lifetime_ps": 860, "percent_of_heat": 2.1}], "heat_capacity_weighted_anharmonic_linewidth_percent_of_frequency": 1.2, "cubic_forces_at_classical_thermal_displacements_percent_of_harmonic": 16, "four_phonon_percent_of_heat_carrying_phonons_scattering": 5, "tunnelling_percent_of_conductivity": 1}, "structure": {"cell": {"a": 5.316, "c": 5.959}, "sites": [["In", "2c", "1/3", "2/3", 0], ["Ge", "2e", 0, 0, 0.2967], ["O", "6k", 0.317, 0, 0.1973]], "relaxed_in": "r²SCAN", "starting_structure": "a calculated one from the Alexandria database"}, "ground_state": {"method": "r²SCAN", "program": "dft", "energy_above_hull_meV_per_atom": 82, "magnetic_order": "none"}, "notes_on_the_results": {"notes": ["The conductivity would be 5% higher without four-phonon scattering, and 1% lower in the relaxation-time approximation.", "Our own correction for the longest sound waves, which phono3py's mesh samples poorly, gives 16% of the conductivity.", "Tunnelling isn't calculated again for the mean values without four-phonon scattering, with one isotope of each element and in grains, but is held at 0.24 W/(m K).", "By the fitted force constants, the lowest optical mode at Γ is 83 cm⁻¹, moving the atoms mostly along c, with 94% of its kinetic energy on In; and the lowest mode of the waves that double the cell, at A, is 46 cm⁻¹, moving the atoms mostly perpendicular to c, with 52% of its kinetic energy on In, 26% on Ge and 21% on O.", "A separate calculation of its harmonic spectrum, by frozen waves, found no imaginary mode at its own wavevectors."]}, "run_times": {"this_property": ["Drawing of randomly displaced supercells: 1 s on 4 vCPUs (AMD EPYC).", "r²SCAN single point, 22 runs: from 7 s (40 atoms, 12 k-points) to 14 s (50 atoms, 12 k-points) on 16 vCPUs (AMD EPYC), summing to 3.7 min.", "r²SCAN single point, 78 runs: from 12 s (30 atoms, 2×2×2 k-mesh) to 29 s (50 atoms, 6 k-points) on 4 vCPUs (AMD EPYC), summing to 26 min.", "r²SCAN DFPT permittivity and Born charges with their ground state (10 atoms, 5×5×5 k-mesh, further k-points of its own for the field's response): 20 s on 16 vCPUs (AMD EPYC).", "phono3py and FourPhonon, phonon Boltzmann transport with three-phonon scattering and randomly sampled four-phonon processes, after a fit of force constants to given forces (10 atoms, 1,089 three-phonon q-points): 5.5 min on 16 vCPUs (Intel Xeon).", "Together these used 4.2 vCPU-hours."]}}